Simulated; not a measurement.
{"formula": "BaPt2Bi2", "space_group": "P2_1/m", "property": "orbital make-up of the electronic states", "method": {"name": "r²SCAN+rVV10, with Löwdin's projections of the states", "program": "our DFT code", "known_error": "In our tests on 61 crystals, our DFT code and VASP agreed within 0.05 eV on a centre and 1 point on a share nine times in ten, but another choice of orbitals often changes a share by 10 to 60% of itself, and typically moves a centre by 0.1 eV, or by 0.3 for an early metal's d and 0.7 for a metal's p."}, "notes": ["Our DFT code projects the states on free atoms' orbitals, made orthogonal by Löwdin's method, and our own script averages over energy, so counts and shares are approximate.", "A shell's centre is the mean energy of the middle 80% of its filled states, over all its element's atoms, and its marks are the means around their 10% and 90% points. Its count includes its share of the bonds, so a formally empty shell has one too.", "Energies are from the Fermi level, and states are counted down to −12 eV, or −17 for Ba 5p, Bi 6s and Bi 6p. A shell may have gaps between its marks, so its centre is a mean and needn't be a level. Weight in a distant band can pull a mark far out, and the centre too.", "Densities of states are of both spins, and are converged to about 5%, except beside narrow peaks and in dips. Those at the Fermi level are averaged over about 0.1 eV, so beside a steep edge they take in its tail.", "The rest of the states lies in shells that aren't named, such as most elements' outer s, or in no orbital, as between the atoms. Most metals' empty p shells aren't projected on, so their neighbours' counts and shares take in part of that weight.", "The empty d shell of Ba is projected on for the shares, and not for the counts.", "The d shell of Ba is wide enough to take in part of the neighbours' states, so its weight at the Fermi level can be too high.", "These states are calculated without spin–orbit coupling, which would split Ba 5p, Bi 6p and Pt 5d."], "structure": {"cell": {"a": 4.999, "b": 4.86, "c": 10.697, "beta": 92.09}, "sites": [["Ba", "2e", 0.2358, 0.25, 0.2426], ["Pt", "2e", 0.2555, 0.25, 0.6239], ["Pt", "2e", 0.8236, 0.25, 0.0022], ["Bi", "2e", 0.3057, 0.25, 0.8831], ["Bi", "2e", 0.749, 0.25, 0.5022]], "relaxed_in": "r²SCAN+rVV10", "starting_structure": "a calculated one, made by putting other elements into a structure from the Materials Project or the Crystallography Open Database and relaxing it with the learned potential PET-OMat"}, "values": {"filled_shells": {"Ba 5p": {"electrons_per_atom": 6.0, "centre_eV": -13.7, "lower_mark_eV": -13.9, "upper_mark_eV": -12.9}, "Pt 5d": {"electrons_per_atom": 9.2, "centre_eV": -3.11, "lower_mark_eV": -4.6, "upper_mark_eV": -1.5}, "Bi 6s": {"electrons_per_atom": 1.8, "centre_eV": -11.25, "lower_mark_eV": -12.6, "upper_mark_eV": -5.3}, "Bi 6p": {"electrons_per_atom": 3.5, "centre_eV": -3.42, "lower_mark_eV": -6.0, "upper_mark_eV": -0.6}}, "states_at_the_fermi_level_per_eV_per_atom": 0.5, "mean_states_per_eV_per_atom_in_ranges_from_the_fermi_level": {"−1.5 to 0 eV": 0.53, "−0.3 to 0 eV": 0.53, "0 to 0.3 eV": 0.5, "0 to 1.5 eV": 0.36}, "shares_at_the_fermi_level_percent": {"Bi 6p": 41, "Pt 5d": 28, "Ba 5d": 17, "Bi 6s": 4, "the rest": 10}, "states_at_the_fermi_level_per_eV_per_atom_of_its_element": {"Ba 5d": 0.44, "Pt 5d": 0.35, "Bi 6s": 0.045, "Bi 6p": 0.51}}, "ground_state": {"method": "r²SCAN+rVV10", "program": "our DFT code", "energy_above_hull_meV_per_atom": 0, "magnetic_order": "none"}, "notes_on_the_results": {"notes": ["Within 1.5 eV of the Fermi level the density of states, per eV and atom and averaged over about 0.1 eV, is highest (0.69) at the lower end of that range. Within 1.5 eV of the Fermi level it is lowest (0.22) at the upper end of that range."]}, "run_times": {"this_property": ["Our DFT code, r²SCAN+rVV10 single point with density of states, 2 runs (10 atoms, 196 k-points, 1,092-point k-mesh for the density of states): 55 to 58 s each on 16 vCPUs (AMD EPYC).", "Of these, the runs added for the analysis of the shells (methods run: r²SCAN+rVV10) used 15 vCPU-minutes.", "Of these, the runs added for the analysis of the Fermi level (methods run: r²SCAN+rVV10) used 15 vCPU-minutes.", "A calculation may also rest on runs that weren't added for it."]}}